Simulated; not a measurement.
{"formula": "AgIn2SbO6", "space_group": "R3", "property": "relaxed structure and formation energy", "method": {"name": "r²SCAN", "program": "dft", "known_error": "On oxides and halides in our tests, it missed measured formation enthalpies by 0.07 eV per atom and volumes by 1% on average. Its competing phases and elements may have used one too. Put on one zero, their energies agreed within 0.13 meV per atom in nine of ten, but about one magnetic run in fifty ended in another state."}, "notes": ["A learned potential took the relaxation's first steps, and DFT finished it. No distortion of lower symmetry was looked for, except any that an order of spins or orbitals brings, so the crystal may be unstable against one.", "The values with spin–orbit coupling rest on a further run, with no atom moved. All the others leave it out.", "The hull is built from a list of measured and predicted phases of these elements, in the same method. Most of those were relaxed by a learned potential and then loosely by DFT, which in a few left the potential's cell as it was.", "In our tests the cohesive energies of 22 transition metals missed by 0.4 eV per atom on average, and a compound carries its elements' errors in proportion.", "A label such as In1 counts that element's sites, in the structure's order.", "Our list of phases has no other structure of this formula, so none was compared.", "r²SCAN puts Cu's and Ag's filled d levels too high, so such a compound's gap is typically 0.8 to 1.5 eV too narrow, and can close."], "caution": "Some of these results are doubtful; see the notes after them.", "structure": {"cell": {"a": 5.526, "c": 14.791}, "sites": [["Ag", "3a", 0, 0, 0], ["In", "3a", 0, 0, 0.2295], ["In", "3a", 0, 0, 0.7444], ["Sb", "3a", 0, 0, 0.5409], ["O", "9b", 0.0205, 0.346, 0.1433], ["O", "9b", 0.0845, 0.7122, 0.2973]], "relaxed_in": "r²SCAN", "before_relaxation": {"source": "a calculated one from the Alexandria database", "space_group": "R3", "cell": {"a": 5.6, "c": 15.029}, "sites": [["Ag", "3a", 0, 0, 0], ["In", "3a", 0, 0, 0.2302], ["In", "3a", 0, 0, 0.7455], ["Sb", "3a", 0, 0, 0.5419], ["O", "9b", 0.0209, 0.345, 0.1441], ["O", "9b", 0.0835, 0.7109, 0.2981]]}}, "values": {"formation_energy_eV_per_atom": -1.464, "energy_above_hull_meV_per_atom": 66, "cohesive_energy_eV_per_atom": 4.19, "band_gap_eV": 0.43, "gap_is_direct": false, "least_direct_gap_eV": 0.55, "density_g_per_cm3": 7.07, "volume_Å3_per_atom": 13.04, "magnetic_order": "none", "formation_energy_with_spin_orbit_eV_per_atom": -1.458, "band_gap_with_spin_orbit_eV": 0.36, "least_direct_gap_with_spin_orbit_eV": 0.45, "dimensions_of_bonding": 3, "is_polar": true, "nearest_neighbours_Å": {"Sb–O": 1.99, "In–O": 2.12, "Ag–O": 2.27}, "neighbours": {"Ag": "6 O (3 at 2.27 and 3 at 2.82 Å) [AgO₆ octahedron, uneven bonds, angles 70 to 115°; 6 more O at 3.37 to 3.41 Å]", "In1": "6 O (3 at 2.12 and 3 at 2.25 Å) [InO₆ octahedron, angles 75 to 99°]", "In2": "6 O (3 at 2.15 and 3 at 2.26 Å) [InO₆ octahedron, angles 71 to 101°]", "Sb": "6 O (3 at 1.99 and 3 at 2.02 Å) [SbO₆ octahedron, angles 81 to 99°]", "O1": "1 Sb at 1.99 Å, 2 In at 2.15 and 2.25 Å and 1 Ag at 2.82 Å", "O2": "1 Sb at 2.02 Å, 2 In at 2.12 and 2.26 Å and 1 Ag at 2.27 Å"}, "shortest_distances_of_other_pairs_Å": {"In–Sb": 3.01, "Ag–In": 3.39, "Ag–Sb": 3.69, "In–In": 3.9}, "lowest_mixture_of_other_formulas": [{"formula": "InSbO4", "space_group": "P2_1/c", "share_of_atoms": 0.6, "formation_energy_eV_per_atom": -1.723, "structure_is_from": "Alexandria"}, {"formula": "AgInO2", "space_group": "P6_3/mmc", "share_of_atoms": 0.4, "formation_energy_eV_per_atom": -1.243, "structure_is_from": "the Materials Project"}], "energy_above_that_mixture_meV_per_atom": 66}, "notes_on_the_results": {"notes": ["With a gap as narrow as this crystal's, r²SCAN can put the wrong valley lowest, as it does in Ge.", "Through its 6 O, Ag shares a face with 1 In, edges with 3 In, and corners with 3 In and 6 Sb. Through its 6 O, In1 shares a face with 1 Ag, edges with 3 Sb, and corners with 3 Ag and 6 In (In–O–In 125 to 144°). Through its 6 O, In2 shares a face with 1 Sb, edges with 3 Ag, and corners with 6 In (In–O–In 125 to 144°) and 3 Sb. Through its 6 O, Sb shares a face with 1 In, edges with 3 In, and corners with 6 Ag and 3 In.", "The formation energy is relative to fcc Ag, tetragonal In, rhombohedral Sb and O₂ molecules.", "No moments survive from a start with parallel spins.", "The band gap is indirect, from the zone-boundary point k = (0.5, 0, 0.5) to Γ. The least direct gap lies at Γ. Here k is in the reciprocal axes of the conventional cell."]}, "run_times": {"relaxation_and_ground_state": ["The learned potential PET-MAD, first guess at the structure, which DFT may not use (10 atoms): 15 s on 4 vCPUs (AMD EPYC).", "r²SCAN single point, 4 runs (10 atoms): from 10 s (98 k-points) to 21 s (400 k-points) on 4 vCPUs (AMD EPYC), summing to 66 s.", "r²SCAN relaxation (10 atoms, 162 k-points, 5 steps): 11 s on 16 vCPUs (AMD EPYC).", "r²SCAN single point with band energies (10 atoms, 6×6×6 k-mesh, bands at 173 k-points): 14 s on 16 vCPUs (AMD EPYC).", "r²SCAN single point with band energies (10 atoms, 6×6×6 k-mesh, bands at 25 k-points): 17 s on 4 vCPUs (AMD EPYC).", "r²SCAN+SOC single point with band energies (10 atoms, 98 k-points, bands at 9 k-points): 13 s on 16 vCPUs (AMD EPYC).", "Together these used 17 vCPU-minutes."]}}